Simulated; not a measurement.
{"formula": "MgPuCl6", "space_group": "C2/m", "property": "magnetic ground state among collinear orders", "method": {"name": "r²SCAN+rVV10", "program": "dft", "known_error": "On compounds of Ce, Yb and the actinides in our tests, it told rightly whether a magnet has a net moment or is an antiferromagnet in 29 of 41, and gave moments to 30 of 43 that have no magnetic order."}, "notes": ["The moments are spins alone, and a site's is that within a sphere whose radius is about 0.4 of its atom's shortest bond.", "The values with spin–orbit coupling rest on a further run, with no atom moved and the spins started along c. All the others leave it out. A small change in an actinide's spin doesn't show that the coupling matters little.", "A partly filled 5f shell has several states in r²SCAN, and a calculation can end in one that is up to 0.1 eV per atom above the lowest, with another gap and another ranking of the magnetic orders.", "The moments on plutonium are the spins alone, without the orbital moment, which opposes the spin and is usually as large or larger. The real moments on plutonium, and their order, may be quite different, or they may vanish.", "r²SCAN puts the filled 5f levels of plutonium too high and the empty ones too low, so the real gap may be much wider than r²SCAN's, as it was by 1.5 to 2 eV in our tests of three dioxides."], "caution": "Some of these results are doubtful; see the notes after them.", "structure": {"cell": {"a": 6.373, "b": 10.828, "c": 6.351, "beta": 107.08}, "sites": [["Mg", "2a", 0, 0, 0], ["Pu", "2d", 0, 0.5, 0.5], ["Cl", "4i", 0.2494, 0, 0.7546], ["Cl", "8j", 0.2365, 0.1578, 0.2403]], "relaxed_in": "r²SCAN+rVV10", "starting_structure": "a calculated one from the Alexandria database"}, "values": {"magnetic_order": "ferromagnetic", "kind_of_order_is_decided_in_this_method": false, "net_moment_μB_per_formula_unit": 4.0, "magnetisation_T": 0.22, "site_moments_μB": {"Pu": 3.85}, "with_spin_orbit": {"sizes_of_spin_moments_μB": {"Pu": 3.67}, "net_spin_moment_μB_per_formula_unit": 3.85}, "without_it_on_the_same_k_points": {"sizes_of_spin_moments_μB": {"Pu": 3.85}, "net_spin_moment_μB_per_formula_unit": 4.0}, "list_of_orders": [{"order": "parallel spins", "energy_meV_per_magnetic_atom": 0}, {"order": "spins opposed in all of the Pu–Pu pairs at 6.28 Å and none at 6.35 Å", "energy_meV_per_magnetic_atom": 0.3}, {"order": "spins opposed in none of the Pu–Pu pairs at 6.28 Å and all at 6.35 Å", "energy_meV_per_magnetic_atom": 0.4}, {"order": "spins opposed in all of the Pu–Pu pairs at 6.28 Å and all at 6.35 Å", "energy_meV_per_magnetic_atom": 0.5}]}, "ground_state": {"method": "r²SCAN+rVV10", "program": "dft", "energy_above_hull_meV_per_atom": 45}, "notes_on_the_results": {"notes": ["By their coarse meshes of k-points, the list's energies can be several meV off.", "The lowest orders that were compared lie within 1 meV per magnetic atom of each other, so in this method the crystal would order only below about 10 K, if at all, unless other pairs of spins couple more strongly.", "The magnetic order is undecided, since the lowest states are too close to rank with confidence. One of them has opposed spins and no net moment, and the values are for another.", "This is the lowest state found from ten collinear starts. The list's distances and energies, per Pu, are from rougher runs with fewer k-points, on the structure relaxed from parallel spins. With the full k-points, and relaxed only where that promised a gain, the best other state lies 0.3 meV per Pu higher. The gap depends on the order: in r²SCAN+rVV10 and on the same k-points, another state, with opposed spins and no net moment, has a gap that is 0.10 eV wider. In the rougher runs, an opposed order at +0.6 meV per Pu has a gap in r²SCAN+rVV10 that is 0.21 eV wider than parallel spins'. The list leaves out further states, from +0.6 up."]}}